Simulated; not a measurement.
{"formula": "K4NpPu3O8", "space_group": "R-3m", "property": "relaxed structure and formation energy", "method": {"name": "r²SCAN+U (U = 1 eV on Np and 1 eV on Pu)", "program": "dft", "known_error": "On 18 oxides and halides of Np and Pu in our tests, each left out of the fit of its elements' energies, it missed measured formation enthalpies by 0.04 eV per atom on average, but, partly against estimated enthalpies, it put some halides 0.05 to 0.27 too low."}, "notes": ["A learned potential took the relaxation's first steps, and DFT finished it. No distortion of lower symmetry was looked for, except any that an order of spins or orbitals brings, so the crystal may be unstable against one.", "The values with spin–orbit coupling rest on a further run, with no atom moved and the spins started along c. All the others leave it out.", "The hull is built from a list of measured and predicted phases of these elements, in the same method. Most of those were relaxed by a learned potential and then loosely by DFT, which in a few left the potential's cell as it was.", "The energies of the metals with a U, and of O₂, F₂ and Cl₂, each have a shift that is fitted to measured formation enthalpies.", "The density takes Pu's mass number as 244.", "A label such as K1 counts that element's sites, in the structure's order.", "The formation energy is relative to bcc K, Np's fitted energy, Pu's fitted energy and O₂'s fitted energy.", "Our list of phases has no other structure of this formula, so none was compared.", "The moments on neptunium and plutonium are the spins alone, without the orbital moment, which opposes the spin and is usually as large or larger. The real moments on neptunium and plutonium, and their order, may be quite different, or they may vanish. With five 5f electrons plutonium's real moment is about 1 μB at most, and with six it is zero, so a larger spin here doesn't mean a larger real moment.", "Neptunium and plutonium have no stable isotopes, so this crystal is radioactive.", "The formation energy isn't corrected for spin–orbit coupling.", "In our tests on NpO₂ and PuO₂, the gap in r²SCAN+U was 0.9 to 1.4 eV too narrow (against the measured gaps in McCleskey et al., J. Appl. Phys. 113, 013515, 2013).", "With spin–orbit coupling a gap in r²SCAN+U is usually too narrow, so it needn't be nearer the real one than the gap without.", "r²SCAN+U can choose the wrong magnetic order, or give one to a crystal that really has none."], "caution": "Some of these results are doubtful; see the notes after them.", "values": {"formation_energy_eV_per_atom": -2.774, "energy_above_hull_meV_per_atom": 13, "band_gap_eV": 1.04, "density_g_per_cm3": 7.42, "volume_Å3_per_atom": 17.54, "magnetic_order": "ferrimagnetic", "kind_of_order_is_decided_in_this_method": false, "net_moment_μB_per_formula_unit": 9.0, "band_gap_with_spin_orbit_eV": 0.83, "dimensions_of_bonding": 3, "is_polar": false, "nearest_neighbours_Å": {"Pu–O": 2.39, "Np–O": 2.4, "K–O": 2.83}, "neighbours": {"K1": "6 O at 2.83 Å [KO₆ octahedron, angles 79 to 101°]", "K2": "6 O (4 at 2.83 and 2 at 2.84 Å) [KO₆ octahedron, angles 79 to 101°]", "Np": "6 O at 2.40 Å [NpO₆ octahedron, angles 82 to 98°]", "Pu": "6 O (2 at 2.39 and 4 at 2.40 Å) [PuO₆ octahedron, angles 82 to 98°]", "O1": "3 Pu at 2.39 Å and 3 K at 2.84 Å", "O2": "2 Pu at 2.40 Å, 1 Np at 2.40 Å and 3 K at 2.83 Å"}, "shortest_distances_of_other_pairs_Å": {"K–K": 3.61, "Np–Pu": 3.61, "Pu–Pu": 3.61, "K–Np": 3.74, "K–Pu": 3.74}, "lowest_mixture_of_other_formulas": [{"formula": "K2NpO3", "space_group": "C2/c", "share_of_atoms": 0.375, "formation_energy_eV_per_atom": -2.644, "structure_is_by_analogy": true}, {"formula": "Pu2O3", "space_group": "Ia-3", "share_of_atoms": 0.312, "formation_energy_eV_per_atom": -3.512, "structure_is_from": "the Materials Project"}, {"formula": "KPuO2", "space_group": "R-3m", "share_of_atoms": 0.25, "formation_energy_eV_per_atom": -2.793, "structure_is_from": "Alexandria"}, {"formula": "K", "share_of_atoms": 0.062}], "energy_above_that_mixture_meV_per_atom": 13}, "structure": {"cell": {"a": 7.223, "c": 18.633}, "sites": [["K", "3a", 0, 0, 0], ["K", "9e", 0.5, 0, 0], ["Np", "3b", 0, 0, 0.5], ["Pu", "9d", 0.5, 0, 0.5], ["O", "6c", 0, 0, 0.2299], ["O", "18h", 0.1668, 0.8332, 0.564]], "relaxed_in": "r²SCAN+U (U = 1 eV on Np and 1 eV on Pu)", "before_relaxation": {"source": "a calculated one from the Alexandria database", "space_group": "R-3m", "cell": {"a": 7.142, "c": 18.834}, "sites": [["K", "3a", 0, 0, 0], ["K", "9e", 0.5, 0, 0], ["Np", "3b", 0, 0, 0.5], ["Pu", "9d", 0.5, 0, 0.5], ["O", "6c", 0, 0, 0.2288], ["O", "18h", 0.1629, 0.8371, 0.5623]]}}, "notes_on_the_results": {"notes": ["Through its 6 O, Np shares edges with 6 Pu. Through its 6 O, Pu shares edges with 2 Np and 4 Pu. That count leaves out K.", "The magnetic order is undecided, since the lowest states are too close to rank with confidence.", "The gap depends on the order: in r²SCAN+U and on the same k-points, another state, with opposed spins and no net moment, has a gap that is 0.13 eV wider.", "An order of the f orbitals strains the crystal by up to 0.3%, which is averaged out in the structure that is given.", "Occupations of the f shells' natural orbitals, out of 1 for each spin, with U = 1 eV on Np and 1 eV on Pu: Np, majority 0.98 × 3, 0.95, 0.07, 0.04, 0.02 and minority 0.06, 0.04 × 2, 0.02 × 3, 0.00; Pu, majority 0.99 × 3, 0.98 × 2, 0.10, 0.07 and minority 0.06, 0.04 × 2, 0.02 × 3, 0.00. These 5f orbitals are found without spin–orbit coupling, which would mix them, so the real states are combinations of them.", "The electrons with a U may settle in several states, and this is the lowest that a search found in this cell. The orbitals with a U have less symmetry than the starting structure, and the atoms were free to follow.", "Whether the band gap is direct is left open, since the calculated cell is nearly 4 copies of a smaller one, whose bands it folds together.", "Spin–orbit coupling changes the gap by at most a third, and on average narrows the direct gaps by under a third of the least one, so the bands are taken not to be inverted by it."]}, "run_times": {"relaxation_and_ground_state": ["The learned potential PET-OMat, first guess at the structure, which DFT may not use (16 atoms): 9 s on 4 vCPUs (Intel Xeon).", "r²SCAN+U single point, 7 runs (16 atoms, spin-polarised): from 52 s (4×4×4 k-mesh, light settings) to 3.8 min (24 k-points, light settings) on 4 vCPUs (Intel Xeon), summing to 13 min.", "r²SCAN+U single point, 11 runs (spin-polarised): from 24 s (16 atoms, 4×4×4 k-mesh, light settings) to 8.8 min (32 atoms, 75 k-points) on 16 vCPUs (Intel Xeon), summing to 26 min.", "r²SCAN+U search for the lowest filling of the orbitals, 2 runs (16 atoms, 2×2×2 k-mesh, spin-polarised, light settings): 78 s to 2.9 min each on 4 vCPUs (Intel Xeon).", "r²SCAN+U relaxation, 3 runs (spin-polarised): from 2.3 min (16 atoms, 50 k-points, 5 steps) to 4.7 min (32 atoms, 25 k-points, 5 steps) on 16 vCPUs (Intel Xeon), summing to 9.5 min.", "r²SCAN+U single point with band energies, 2 runs (16 atoms, 150 k-points, spin-polarised): 68 s (bands at 5 k-points) and 83 s (bands at 77 k-points) on 16 vCPUs (Intel Xeon).", "r²SCAN+U single point with band energies (16 atoms, 24 k-points, bands at 12 k-points, spin-polarised): 3.6 min on 4 vCPUs (Intel Xeon).", "r²SCAN+U+SOC single point with band energies, 2 runs (16 atoms, 24 k-points): 3.1 min (bands at 12 k-points) and 8.1 min (with a search for the band edges over many further k-points) on 16 vCPUs (Intel Xeon).", "Together these used 15 vCPU-hours."]}}